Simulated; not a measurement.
{"formula": "YMgAlSe4", "space_group": "Imma", "property": "self-trapping of a carrier as a small polaron", "of": {"carrier": "hole"}, "method": {"name": "r²SCAN+rVV10 supercell at one k-point, searched from several distortions in PBEsol, with the carrier's self-interaction avoided by taking its energy from an orbital of the distorted, neutral cell and its forces from a run with a twentieth of it, and corrected for the cell's size", "program": "VASP 6.6.1, with our DFT code for the permittivities, and pydefect 0.10.1 for the correction", "known_error": "In 34 cases in oxides and halides, of which only three were free holes, it agreed with measurement on whether a carrier traps itself."}, "notes": ["A starting distortion around a single atom was calculated for Se, and for no other element.", "Only a few of the crystal's bonds and sites were distorted, so a trap elsewhere isn't ruled out."], "caution": "The crystal's structure or ground state is in some doubt; see the notes after the results.", "values": {"trapping_energy_eV": 0.0}, "structure": {"cell": {"a": 7.867, "b": 7.874, "c": 11.121}, "sites": [["Y", "4c", 0.25, 0.25, 0.25], ["Mg", "4a", 0, 0, 0], ["Al", "4e", 0, 0.25, 0.619], ["Se", "8h", 0, 0.0065, 0.7524], ["Se", "8i", 0.2408, 0.25, 0.9963]], "relaxed_in": "r²SCAN+rVV10", "starting_structure": "a calculated one from the Alexandria database"}, "ground_state": {"method": "r²SCAN+rVV10", "program": "our DFT code", "energy_above_hull_meV_per_atom": 58, "magnetic_order": "none"}, "notes_on_the_results": {"notes": ["The supercell has 56 atoms, and its images lie 11.1 Å apart. In that cell, at one mean-value k-point, away from Γ, VASP relaxed four starting distortions with PBEsol, and then with r²SCAN+rVV10 the lowest that stayed localised and the likeliest that didn't. In r²SCAN+rVV10, at that k-point, the undistorted cell's highest filled orbital is 91% on Se and 9% on Y, counting only what lies within spheres about the atoms.", "No self-trapped hole was found. Held on a single Se (one with 1 Al, 2 Mg and 1 Y neighbours), it costs 0.09 eV more than a free hole at the valence-band top, and is on the verge of spreading out. So the trapping energy is given as 0, though that cost is within this method's error. A large polaron, wider than the cell, isn't ruled out.", "The remaining notes are on the crystal's structure and ground state.", "At its size, the gap in r²SCAN+rVV10 is typically 20 to 40% too narrow, by our tests, and can be under half the real one."]}, "run_times": {"this_property": ["Our DFT code, r²SCAN single point, 2 runs (14 atoms): 8 s (3×3×3 k-mesh) and 18 s (5×5×5 k-mesh) on 4 vCPUs (AMD EPYC).", "Our DFT code, r²SCAN single point with band energies (14 atoms, 3×3×3 k-mesh, bands at 47 k-points): 10 s on 16 vCPUs (AMD EPYC).", "Our DFT code, r²SCAN single point with band energies (14 atoms, 3×3×3 k-mesh, bands at 5 k-points): 11 s on 4 vCPUs (AMD EPYC).", "Our DFT code, r²SCAN DFPT Γ-point phonons, permittivity and Born charges with their ground state (14 atoms, 72 k-points, further k-points of its own for the field's response): 60 s on 16 vCPUs (AMD EPYC).", "pydefect, finite-size charge corrections, 4 runs: 2 to 3 s each on 4 vCPUs (Intel Xeon), summing to 11 s."]}}